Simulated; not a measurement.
{"formula": "Mg30NiVO32", "space_group": "P4/mmm", "property": "lattice thermal conductivity", "of": {"temperature_K": 600}, "method": {"name": "the phonons' Boltzmann equation with three-phonon, four-phonon and isotope scattering but none by spins, and wave-like tunnelling between branches, on forces from r²SCAN+U", "program": "The DFT code, phono3py 4.13 and FourPhonon 1.3, with our own scripts for the force constants", "known_error": "In our test of r²SCAN near 300 K on 44 crystals that are bonded in three dimensions, it lay typically 13% above single crystals' measured values and 50% above polycrystals', and one in ten was off by a factor of 2. None of those was a metal or a magnet, or held hydrogen."}, "notes": ["The conductivity is a mean over directions, for the perfect lattice as it is at 0 K, whether or not that survives to this temperature.", "The force constants were fitted to the forces in 22 randomly displaced supercells, with Born charges found by perturbation theory with PBEsol+U, on the crystal as relaxed in that, with a U of 6.2 eV on Ni and 2.4 eV on V.", "The forces are those of the ferromagnetic state that was calculated, at 0 K. Heat that the spins carry is left out, and so is their scattering of phonons. That scattering would lower the lattice's part, above all where the spins are disordered. In our test at 300 K, MnF₂, MnO and MnTe, and NiO and Fe₂O₃ with a U, came out at 0.7 to 1.4 times their measured conductivities, but Cr₂O₃ at 3.4 times.", "The strongest bonds set the cubic forces' share, which says little of a loosely held atom.", "The carriers' medians are weighted by the heat that each mode carries, and that of the free path needn't be the product of the other two. These medians follow whichever modes still carry the heat, so more scattering can raise them.", "Branches are counted from the lowest at each wavevector.", "The phonons' mesh has 125 wavevectors, and a listed mode's share of the heat is that of all its equivalent wavevectors together. The modes nearest Γ also stand for the longer waves that the mesh misses, so their shares, and those of the lowest frequencies, depend on the mesh.", "Tunnelling between branches is in the conductivity, and is left out of the shares of the heat and of the medians.", "This cell is nearly made up of copies of a smaller one, whose branches it folds together, so tunnelling's share isn't settled. In our test, on structures that a learned potential relaxed and with its forces, practically pure MgO, Si and AlN in cells of 16 to 64 atoms got 11 to 25% less conductivity than in their own cells, and up to 22% of it counted as tunnelling, against under 1%.", "The crystal is taken as perfectly ordered, and any mixing of its elements on one kind of site, as in a solid solution, would usually lower the conductivity, and greatly if their masses differ widely.", "An element's sites are numbered in the order in which the structure lists them.", "The heat capacity and the diffusivity too are the vibrations' alone.", "Wavevectors q are in the reciprocal axes of the conventional cell.", "The remaining notes are on the crystal's structure and ground state.", "In our tests on oxides, the gap in r²SCAN with a U missed measured ones by 0.5 eV on average, and was about as often too wide as too narrow.", "r²SCAN+U can choose the wrong magnetic order, or give one to a crystal that really has none."], "caution": "The crystal's structure or ground state is in some doubt; see the notes after the results.", "values": {"conductivity_W_per_m_K": 17, "conductivity_by_axis_W_per_m_K": {"a": 17, "b": 17, "c": 17}, "isotopically_pure_conductivity_W_per_m_K": 17, "conductivity_in_100_nm_grains_W_per_m_K": 9.6, "frequency_below_which_heat_is_carried_in_100_nm_grains_cm-1": {"50%": 150, "90%": 393}, "percent_of_heat_by_the_lowest_three_branches_in_100_nm_grains": 47, "lattice_thermal_diffusivity_mm2_per_s": 4.1, "isochoric_heat_capacity_MJ_per_m3_K": 4.1, "heat_carriers": {"median_free_path_nm": 110, "median_speed_km_per_s": 6.2, "median_lifetime_ps": 20, "percent_of_heat_capacity_that_carries_half_the_heat": 0.15}, "frequency_below_which_heat_is_carried_cm-1": {"50%": 74, "90%": 330}, "percent_of_heat_by_frequency_cm-1": {"0 to 50": 21, "50 to 100": 35, "100 to 150": 18, "150 to 200": 6, "200 to 250": 3, "250 to 300": 3, "300 to 350": 5, "350 to 400": 3, "over 400": 5}, "percent_of_heat_by_branch": {"1": 22, "2": 42, "3": 9, "4": 4, "5": 2, "6": 0, "7 to 192": 21}, "modes_that_carry_the_most_heat": [{"branch": 1, "at": "q = (1/5, 0, 0)", "equivalent_wavevectors": 4, "frequency_cm-1": 50, "speed_km_per_s": 6.2, "lifetime_ps": 98, "percent_of_heat": 11.3}, {"branch": 2, "at": "q = (1/5, 0, 0)", "equivalent_wavevectors": 4, "frequency_cm-1": 50, "speed_km_per_s": 6.2, "lifetime_ps": 90, "percent_of_heat": 10.4}, {"branch": 2, "at": "q = (1/5, 0, 1/5)", "equivalent_wavevectors": 8, "frequency_cm-1": 71, "speed_km_per_s": 6.2, "lifetime_ps": 50, "percent_of_heat": 10.0}, {"branch": 2, "at": "q = (0, 0, 1/5)", "equivalent_wavevectors": 2, "frequency_cm-1": 50, "speed_km_per_s": 6.2, "lifetime_ps": 89, "percent_of_heat": 5.1}, {"branch": 1, "at": "q = (0, 0, 1/5)", "equivalent_wavevectors": 2, "frequency_cm-1": 50, "speed_km_per_s": 6.2, "lifetime_ps": 89, "percent_of_heat": 5.1}, {"branch": 2, "at": "q = (1/5, 1/5, 0)", "equivalent_wavevectors": 4, "frequency_cm-1": 71, "speed_km_per_s": 6.3, "lifetime_ps": 48, "percent_of_heat": 4.9}, {"branch": 3, "at": "q = (1/5, 0, 1/5)", "equivalent_wavevectors": 8, "frequency_cm-1": 108, "speed_km_per_s": 9.3, "lifetime_ps": 4.9, "percent_of_heat": 2.1}, {"branch": 2, "at": "q = (2/5, 0, 1/5)", "equivalent_wavevectors": 8, "frequency_cm-1": 110, "speed_km_per_s": 5.9, "lifetime_ps": 14, "percent_of_heat": 2.0}], "heat_capacity_weighted_anharmonic_linewidth_percent_of_frequency": 2.0, "cubic_forces_at_classical_thermal_displacements_percent_of_harmonic": 17, "four_phonon_percent_of_heat_carrying_phonons_scattering": 8, "tunnelling_percent_of_conductivity": null}, "structure": {"cell": {"a": 8.417, "c": 8.417}, "sites": [["Mg", "1a", 0, 0, 0], ["Mg", "1c", 0.5, 0.5, 0], ["Mg", "2e", 0, 0.5, 0.5], ["Mg", "2f", 0, 0.5, 0], ["Mg", "4j", 0.2499, 0.2499, 0], ["Mg", "4k", 0.249, 0.249, 0.5], ["Mg", "8s", 0.2495, 0, 0.2505], ["Mg", "8t", 0.2494, 0.5, 0.2496], ["Ni", "1b", 0, 0, 0.5], ["V", "1d", 0.5, 0.5, 0.5], ["O", "2g", 0, 0, 0.2487], ["O", "2h", 0.5, 0.5, 0.2455], ["O", "4i", 0, 0.5, 0.2497], ["O", "4l", 0.2497, 0, 0], ["O", "4m", 0.2507, 0, 0.5], ["O", "4n", 0.2495, 0.5, 0], ["O", "4o", 0.2453, 0.5, 0.5], ["O", "8r", 0.25, 0.25, 0.2504]], "relaxed_in": "r²SCAN+U (U = 2.4 eV on Ni and 1 eV on V)", "starting_structure": "a calculated one from the Materials Project"}, "ground_state": {"method": "r²SCAN+U", "program": "dft", "energy_above_hull_meV_per_atom": 16, "magnetic_order": "ferromagnetic", "kind_of_order_is_decided_in_this_method": false}, "notes_on_the_results": {"notes": ["The conductivity would be 9% higher without four-phonon scattering, and unchanged in the relaxation-time approximation.", "Our own correction for the longest sound waves, which phono3py's mesh samples poorly, gives 18% of the conductivity.", "The grains' walls are taken to scatter every phonon. The conductivity in grains includes 3.1 W/(m K) of tunnelling, which was calculated again with the walls' scattering added to the modes' widths.", "Tunnelling isn't calculated again for the mean values without four-phonon scattering and with one isotope of each element, but is held at 3.1 W/(m K).", "By the fitted force constants, the lowest optical mode at Γ is 190 cm⁻¹, moving the atoms mostly along c, with 50% of its kinetic energy on Ni, 21% on Mg, 16% on O and 13% on V; and the lowest mode of the waves that double the cell, at Z, is 119 cm⁻¹, moving the atoms mostly perpendicular to c, with 47% of its kinetic energy on Mg (14% on Mg6 and 13% on Mg7), 33% on O and 12% on Ni. A mode can be low because its atoms are heavy, so these shares needn't show which atom is held most loosely.", "A separate calculation of its harmonic spectrum, by frozen waves, found no imaginary mode at its own wavevectors.", "The remaining notes are on the crystal's structure and ground state.", "The lowest calculated mixture of competing phases rests on the fitted energy of Ni, with which that metal's compounds are usually off by 0.1 eV for each of its atoms, and seldom by over 0.3. Alloys and other metal-rich compounds of Ni are left out in r²SCAN+U, and one of them might lower the mixture.", "The magnetic order is undecided, since the lowest states are too close to rank with confidence."]}, "run_times": {"this_property": ["Drawing of randomly displaced supercells: 7 s on 4 vCPUs (AMD EPYC).", "r²SCAN+U single point, 26 runs (spin-polarised): from 67 s (256 atoms, 4 k-points) to 13 min (320 atoms, 2×2×2 k-mesh) on 16 vCPUs, summing to 97 min.", "PBEsol+U single point, 2 runs (64 atoms, spin-polarised): 17 s (3×3×3 k-mesh) and 19 s (5×5×5 k-mesh) on 16 vCPUs.", "PBEsol+U relaxation (64 atoms, 3×3×3 k-mesh, spin-polarised, 5 steps): 13 s on 16 vCPUs (AMD EPYC).", "PBEsol+U single point with band energies, 2 runs (64 atoms, 5×5×5 k-mesh, spin-polarised): 42 s (bands at 55 k-points) and 2.1 min (bands at 52 k-points) on 16 vCPUs.", "PBEsol+U DFPT permittivity and Born charges with their ground state (64 atoms, 36 k-points, further k-points of its own for the field's response, spin-polarised): 5.3 min on 16 vCPUs (Intel Xeon).", "phono3py and FourPhonon, phonon Boltzmann transport with three-phonon scattering and randomly sampled four-phonon processes, after a fit of force constants to given forces (64 atoms, 125 three-phonon q-points): 19 min on 16 vCPUs (AMD EPYC).", "Together these used 33 vCPU-hours."]}}